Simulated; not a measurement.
{"formula": "Ba3Zn2Al4", "space_group": "C2/m", "property": "electric field gradients and quadrupole couplings", "method": {"name": "r²SCAN", "program": "dft", "known_error": "In our tests on 74 crystals, 83 quadrupole couplings of various elements lay typically 10% from the measured ones, and within 25% four times in five, though small ones can be far off."}, "notes": ["The gradients are for atoms at rest. Vzz is the tensor's principal value of largest size. A coupling is the size of eQVzz/h, for the isotope's tabulated quadrupole moment Q (Stone, IAEA, INDC(NDS)-0833, 2021). A site's number counts its element's sites in the structure's order."], "caution": "Some of these results are doubtful; see the notes after them.", "structure": {"cell": {"a": 12.565, "b": 4.437, "c": 10.136, "beta": 111.97}, "sites": [["Ba", "2a", 0, 0, 0], ["Ba", "4i", 0.4178, 0, 0.3143], ["Zn", "4i", 0.2996, 0, 0.7056], ["Al", "4i", 0.1783, 0, 0.4379], ["Al", "4i", 0.2641, 0, 0.9409]], "relaxed_in": "r²SCAN", "starting_structure": "a calculated one from the Alexandria database"}, "values": {"sites": {"Ba1": {"Vzz_1e21_V_per_m2": -9.7, "asymmetry": 0.68, "isotope": "137Ba", "quadrupole_coupling_size_MHz": 55.4, "highest_NQR_line_MHz": 29.7}, "Ba2": {"Vzz_1e21_V_per_m2": 8.5, "asymmetry": 0.14, "isotope": "137Ba", "quadrupole_coupling_size_MHz": 48.5, "highest_NQR_line_MHz": 24.3}, "Zn": {"Vzz_1e21_V_per_m2": -4.85, "asymmetry": 0.38, "isotope": "67Zn", "quadrupole_coupling_size_MHz": 14.3, "highest_NQR_line_MHz": 4.18}, "Al1": {"Vzz_1e21_V_per_m2": 1.36, "asymmetry": 0.53, "Vzz_axis": "at 72° to its shortest bond (to Zn)", "isotope": "27Al", "quadrupole_coupling_size_MHz": 4.82, "highest_NQR_line_MHz": 1.38}, "Al2": {"Vzz_1e21_V_per_m2": 1.18, "asymmetry": 0.65, "Vzz_axis": "at 72° to its shortest bond (to Zn)", "isotope": "27Al", "quadrupole_coupling_size_MHz": 4.18, "highest_NQR_line_MHz": 1.17}}}, "ground_state": {"method": "r²SCAN", "program": "dft", "energy_above_hull_meV_per_atom": 40, "magnetic_order": "none"}, "notes_on_the_results": {"notes": ["By Löwdin's projections, Al1's p orbital along the axis of Vzz holds 0.77 electrons, and the two across it 0.90 each on average; Al2's p orbital along the axis of Vzz holds 0.84 electrons, and the two across it 0.83 each on average. These counts move charge from anions to cations, so they compare only between sites with like neighbours, and to about 0.03 electron. In our tests an imbalance of under 0.2 electron followed the gradient poorly.", "At Ba1, Ba2 and Zn, a coarser mesh of k-points may change the gradient by up to a quarter, or by 0.04 × 10²¹ V/m² where it is small."]}, "run_times": {"this_property": ["r²SCAN single point with electric field gradients, 2 runs (9 atoms): 13 s (735 k-points) and 33 s (1,701 k-points) on 16 vCPUs (AMD EPYC).", "r²SCAN single point (9 atoms, 400 k-points): 12 s on 16 vCPUs (AMD EPYC).", "Together these used 15 vCPU-minutes."]}}